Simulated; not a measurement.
{"formula": "LaCu2Si", "space_group": "R-3m", "property": "electric field gradients and quadrupole couplings", "method": {"name": "r²SCAN", "program": "dft", "known_error": "In our tests on 74 crystals, 83 quadrupole couplings of various elements lay typically 10% from the measured ones, and within 25% four times in five, though small ones can be far off."}, "notes": ["The gradients are for atoms at rest. Vzz is the tensor's principal value of largest size. A coupling is the size of eQVzz/h, for the isotope's tabulated quadrupole moment Q (Stone, IAEA, INDC(NDS)-0833, 2021)."], "caution": "Some of these results are doubtful; see the notes after them.", "structure": {"cell": {"a": 4.09, "c": 15.349}, "sites": [["La", "3a", 0, 0, 0], ["Cu", "6c", 0, 0, 0.1985], ["Si", "3b", 0, 0, 0.5]], "relaxed_in": "r²SCAN", "starting_structure": "a calculated one from the Alexandria database"}, "values": {"sites": {"La": {"Vzz_1e21_V_per_m2": -9.93, "asymmetry": 0.0, "isotope": "139La", "quadrupole_coupling_size_MHz": 49.4, "highest_NQR_line_MHz": 10.6}, "Cu": {"Vzz_1e21_V_per_m2": 4.53, "asymmetry": 0.0, "Vzz_axis": "along c", "isotope": "63Cu", "quadrupole_coupling_size_MHz": 24.1, "highest_NQR_line_MHz": 12.1}, "Si": {"Vzz_1e21_V_per_m2": 0.27, "asymmetry": 0.0}}}, "ground_state": {"method": "r²SCAN", "program": "dft", "energy_above_hull_meV_per_atom": 82, "magnetic_order": "none"}, "notes_on_the_results": {"notes": ["By Löwdin's projections, Cu's d orbitals hold 9.70 electrons, and dxy + dx²−y² − (dxz + dyz)/2 − dz² is −0.04, with z along the axis of Vzz. These counts move charge from anions to cations, so they compare only between sites with like neighbours, and to about 0.03 electron. A positive imbalance makes Vzz more positive, but uneven p orbitals, which aren't counted, often outweigh it.", "At La and Si, a coarser mesh of k-points may change the gradient by up to a quarter, or by 0.04 × 10²¹ V/m² where it is small."]}, "run_times": {"this_property": ["r²SCAN single point with electric field gradients (4 atoms, 15,680 k-points): 16 s on 16 vCPUs (AMD EPYC).", "r²SCAN single point with electric field gradients (4 atoms, 5,600 k-points): 47 s on 4 vCPUs (Intel Xeon).", "r²SCAN single point (4 atoms, 3,584 k-points): 53 s on 4 vCPUs (Intel Xeon).", "Together these used 11 vCPU-minutes."]}}